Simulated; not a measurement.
{"formula": "Ag4CuCl7", "space_group": "Cm", "property": "magnetic ground state among collinear orders", "method": {"name": "r²SCAN+U+rVV10 (U = 3 eV on Cu)", "program": "dft", "known_error": "It can choose the wrong order, or give one to a crystal that really has none, and on three antiferromagnets of divalent Cu in our tests, r²SCAN with a U made the strongest coupling 1.3 to 1.9 times the measured one. Its competing phases and elements may have used any of our builds. Put on one zero, their energies agreed within 0.13 meV per atom in nine of ten, but about one magnetic run in fifty ended in another state."}, "notes": ["The moments are spins alone, and a site's is that within a sphere whose radius is about 0.4 of its atom's shortest bond.", "A label such as Ag2 counts that element's sites, in the structure's order."], "caution": "Some of these results are doubtful; see the notes after them.", "values": {"magnetic_order": "ferromagnetic", "kind_of_order_is_decided_in_this_method": false, "net_moment_μB_per_formula_unit": 1.37, "magnetisation_T": 0.064, "site_moments_μB": {"Ag2": 0.04, "Ag3": 0.03, "Ag4": 0.14, "Cu": 0.55, "Cl1": 0.11, "Cl2": 0.09, "Cl3": 0.1, "Cl6": 0.11, "Cl7": 0.05}, "spin_polarisation_at_fermi_level_percent": -38, "list_of_orders": [{"order": "spins opposed in none of the Cu–Cu pairs at 3.66 Å, none at 6.44 Å and all at 11.31 Å", "energy_meV_per_magnetic_atom": -0.7}, {"order": "parallel spins", "energy_meV_per_magnetic_atom": 0}, {"order": "spins opposed in none of the Cu–Cu pairs at 3.66 Å, all at 6.44 Å and all at 11.31 Å", "energy_meV_per_magnetic_atom": 5.9}, {"order": "spins opposed in all of the Cu–Cu pairs at 3.66 Å, half at 6.44 Å and half at 11.31 Å", "energy_meV_per_magnetic_atom": 7.8}]}, "structure": {"cell": {"a": 12.349, "b": 3.663, "c": 13.715, "beta": 126.91}, "sites": [["Ag", "2a", 0, 0, 0], ["Ag", "2a", 0.0789, 0, 0.7808], ["Ag", "2a", 0.2091, 0, 0.5961], ["Ag", "2a", 0.7763, 0, 0.347], ["Cu", "2a", 0.4034, 0, 0.196], ["Cl", "2a", 0.0691, 0, 0.2513], ["Cl", "2a", 0.3372, 0, 0.0018], ["Cl", "2a", 0.464, 0, 0.3887], ["Cl", "2a", 0.4782, 0, 0.838], ["Cl", "2a", 0.6566, 0, 0.6997], ["Cl", "2a", 0.7254, 0, 0.1374], ["Cl", "2a", 0.8195, 0, 0.5488]], "relaxed_in": "r²SCAN+U+rVV10 (U = 3 eV on Cu)", "starting_structure": "a calculated one from the Alexandria database"}, "ground_state": {"method": "r²SCAN+U+rVV10", "program": "dft", "energy_above_hull_meV_per_atom": 31}, "notes_on_the_results": {"notes": ["By their coarse meshes of k-points, the list's energies can be several meV off.", "The polarisation is averaged over about 0.1 eV, and is negative since it favours the minority spin.", "The crystal's relaxation moved far from the starting structure.", "The crystal's strongest bonds, judged by their lengths, formed layers before its relaxation, and now form a three-dimensional network.", "The magnetic order is undecided, since the lowest states are too close to rank with confidence. One of them has opposed spins and no net moment, and the values are for another.", "No state is clearly lower than this one, of those found from 24 collinear starts. The list's distances and energies, per Cu, are from rougher runs with fewer k-points, on the structure relaxed from parallel spins. With the full k-points, and relaxed only where that promised a gain, the best other state lies 0.1 meV per Cu lower. That is so slight that parallel spins are shown by convention. The list leaves out further states, from +8.7 up.", "The electrons with a U may settle in several states, and this is the lowest that a search found in this cell.", "It isn't a half-metal: the majority spin has a gap of 2.56 eV, but the Fermi level lies 0.15 eV below it.", "The crystal comes out as a metal with its U, which suits insulators: a U favours moments, and an order of charges or orbitals that would open a gap can be missed."]}}